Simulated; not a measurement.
{"formula": "MgZnSe2", "space_group": "P-4m2", "property": "band gap", "method": {"name": "HSE06, without phonons or spin–orbit coupling, but for the values that name the coupling", "program": "dft", "known_error": "In our tests on 150 semiconductors to which it gave 1 to 4 eV, HSE06 missed the measured gap by 0.3 eV on average, and was up to about 1 eV too narrow in ionic ones."}, "notes": ["The change that spin–orbit coupling makes to the gap is from HSE06 made self-consistent with it.", "In our tests on 16 gaps under 4 eV, HSE06 with the coupling was 0.2 eV narrower than measured on average, and it can be 1 eV narrower in an ionic crystal."], "caution": "The crystal's structure or ground state is in some doubt; see the notes after the results.", "structure": {"cell": {"a": 4.08, "c": 5.817}, "sites": [["Mg", "1a", 0, 0, 0], ["Zn", "1c", 0.5, 0.5, 0.5], ["Se", "2g", 0, 0.5, 0.2629]], "relaxed_in": "r²SCAN+rVV10", "starting_structure": "an ordered model of a disordered alloy, made by putting other elements into a structure from the Materials Project or the Crystallography Open Database and relaxing it with the learned potential PET-OMat"}, "values": {"band_gap_eV": 2.94, "gap_type": "direct", "valence_top_at": "Γ", "conduction_bottom_at": "Γ", "least_direct_gap_eV": 2.94, "band_gap_with_spin_orbit_eV": 2.8, "least_direct_gap_with_spin_orbit_eV": 2.8}, "ground_state": {"method": "r²SCAN+rVV10", "program": "dft", "energy_above_hull_meV_per_atom": 30, "band_gap_eV": 2.43, "magnetic_order": "none"}, "notes_on_the_results": {"notes": ["The remaining notes are on the crystal's structure and ground state.", "Another structure of this formula, one from Alexandria in space group Pna2_1, lies 6 meV per atom below the crystal."]}, "run_times": {"this_property": ["HSE06 single point with band energies (4 atoms, 108 k-points, bands at 1 k-point): 11 s on 16 vCPUs (AMD EPYC).", "r²SCAN+SOC single point with band energies (4 atoms, 64 k-points, with a search for the band edges over many further k-points): 7 s on 16 vCPUs (AMD EPYC).", "HSE06+SOC single point (4 atoms, 108 k-points): 33 s on 16 vCPUs (AMD EPYC).", "r²SCAN single point, 2 runs (4 atoms): 5 s (96 k-points) and 6 s (392 k-points) on 4 vCPUs (AMD EPYC).", "r²SCAN single point with band energies, 2 runs (4 atoms, 96 k-points): 4 s (bands at 3 k-points) and 8 s (bands at 78 k-points) on 4 vCPUs (AMD EPYC).", "Together these used 15 vCPU-minutes."]}}